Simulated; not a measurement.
{"formula": "NaCl", "space_group": "Fm-3m", "property": "the optical frequencies, with the atoms that move in each", "method": {"name": "lattice dynamics at Γ, starting from the crystal as relaxed in LDA", "program": "our DFT code", "run_in": "LDA", "as_run": ["Our DFT code calculated the vibrations at Γ by perturbation theory in LDA, for the relaxed crystal."], "in_general": "The harmonic frequencies at the zone centre of the primitive cell are calculated in the ground state's own method and magnetic order, for a metal or an insulator. They leave out the longitudinal shift, anharmonicity and the rest of the zone, so they can't show that a crystal is stable. Against 15 or more crystals' measurements, r²SCAN's and HSE06's highest frequency was typically 2 or 3% off, more if soft. Our DFT code gives the force constants, or VASP the forces on displaced atoms, from which our own scripts take them. The scripts impose the crystal's symmetry and the acoustic sum rule, and find the modes."}, "notes": ["Our DFT code calculated the vibrations at Γ by perturbation theory in LDA, for the relaxed crystal."], "structure": {"cell": {"a": 5.463}, "sites": [["Na", "4a", 0, 0, 0], ["Cl", "4b", 0.5, 0.5, 0.5]], "relaxed_in": "LDA", "starting_structure": "a measured one from the Crystallography Open Database"}, "values": {"lowest_optical_vibration_at_Γ_in_cm⁻¹": 189, "highest_vibration_at_Γ_without_the_longitudinal_shift_in_cm⁻¹": 189}, "notes_on_the_results": {"notes": ["Optical vibrations at Γ in cm⁻¹: 189 (×3). Its kinetic energy is 61% Na and 39% Cl. In a polar crystal these are the transverse frequencies.", "Each element's frequency in cm⁻¹, if one of its atoms moved in every primitive cell, all in step, with the other atoms held, as a root mean square over sites and directions: Na 147 and Cl 118. That leaves out the forces between an atom and its own copies, the nearest 3.9 Å away, so an atom that moved alone could be far faster. The root mean square of all the frequencies at Γ, with the three acoustic ones as zero, is 133 cm⁻¹."]}, "run_times": {"this_calculation": ["Our DFT code, LDA DFPT Γ-point phonons with their ground state (2 atoms, 6×6×6 k-mesh): 4 s on 4 vCPUs (Intel Xeon)."]}}